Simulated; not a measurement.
{"formula": "CaLaNi10", "space_group": "Pmmm", "property": "magnetocrystalline anisotropy and orbital moments", "method": {"name": "r²SCAN with spin–orbit coupling, in the projected form, by second variation, summed by tetrahedra, without the spins' canting", "program": "dft", "known_error": "On 20 ferromagnetic metals in our tests, given their measured structures and orders, it had the measured easy direction for 16 and the anisotropy constant within a factor of two for 10, but another order can reverse its sign. r²SCAN has no unique form for spins that can tilt. On 60 random magnets with small cells, in the DFT code but with smearing, older PAW data and coarser k-meshes, the spin–orbit part in its multicollinear form, which we trust less, differed from the projected form's by a median of 21%, and had the other sign for 6."}, "notes": ["The anisotropy field is 2K/M, the magnetic hardness is √(K/μ₀M²), and the bound on the energy product is for a coercivity as large as that field.", "The anisotropy is for 0 K, and includes the dipolar energy. We haven't tested the orbital moments against measurements.", "An element's sites are numbered as they come in the structure.", "The remaining notes are on the crystal's structure and ground state.", "r²SCAN can give a metal moments that are too large, or that the real one lacks, and can choose the wrong order."], "values": {"anisotropy_constant_MJ_per_m3": 0.56, "anisotropy_energy_meV_per_magnetic_atom": 0.057, "easy_axis": "a", "hard_axis": "c", "direction_is_clear_of_the_k_point_error": true, "anisotropy_field_T": 4.7, "magnetic_hardness_parameter": 2.81, "bound_on_the_energy_product_kJ_per_m3": 18, "spin_magnetisation_T": 0.3, "orbital_moments_μB": {"spins along a": {"La": -0.008, "Ni1": 0.039, "Ni2": 0.045, "Ni3": 0.029, "Ni4": 0.038, "Ni5": 0.042}, "spins along b": {"La": -0.008, "Ni1": 0.034, "Ni2": 0.036, "Ni3": 0.036, "Ni4": 0.043, "Ni5": 0.038}}}, "structure": {"cell": {"a": 3.918, "b": 4.92, "c": 8.522}, "sites": [["Ca", "1a", 0, 0, 0], ["La", "1g", 0, 0.5, 0.5], ["Ni", "1d", 0.5, 0, 0.5], ["Ni", "1f", 0.5, 0.5, 0], ["Ni", "2q", 0, 0, 0.3302], ["Ni", "2r", 0, 0.5, 0.1637], ["Ni", "4v", 0.5, 0.2486, 0.2468]], "relaxed_in": "r²SCAN", "starting_structure": "a calculated one from the Alexandria database"}, "ground_state": {"method": "r²SCAN", "program": "dft", "energy_above_hull_meV_per_atom": 1, "magnetic_order": "ferromagnetic"}, "notes_on_the_results": {"notes": ["Spin–orbit coupling is added to the collinear state by second variation. In r²SCAN the spin moments within atomic spheres are Ca −0.05, La −0.09, Ni1 0.51, Ni2 0.59, Ni3 0.43, Ni4 0.50, Ni5 0.55 μB.", "The easiest direction is a. Spins along b cost 0.057 meV per magnetic atom more, and along c, the hardest, 0.066. The barrier between the first two is K = 0.56 MJ/m³, to within about 0.03 from the k-points and how they are summed.", "In meV per magnetic atom, the energy along b less that along a is made of +0.053 from spin–orbit coupling in second variation with smearing, +0.003 from removing the smearing and +0.001 from the dipolar fields between the atoms (without a sample's shape). Half the change in each element's spin–orbit energy is Ca +0.000, La +0.003, Ni +0.050. That splits what two elements cause together equally between them, and would add up to the first part if second order were exact.", "Orbital moments are means over a site's atoms, projected on orthogonalised (Löwdin) atomic orbitals, in second variation, and positive where parallel to the atom's spin.", "The dipolar part is summed over the spin density of the run without spin–orbit coupling. It leaves out each atom's field on itself, taking an atom to be all the points that lie nearest to it.", "In its projected form, r²SCAN sees the spin density only along the direction that is being tested, so a tilt of the spins away from that direction has no exchange field. Symmetry lets the spins cant when they lie along some of these directions. The projected form leaves out the energy of that canting, which can exceed the whole anisotropy, and reverse its sign.", "The finest k-mesh has 2,048 points. The directions' energies are summed on it by tetrahedra, which have no smearing but converge more slowly with the k-mesh. The density, the spin and orbital moments and the elements' shares have a Gaussian smearing of 0.1 eV. The PAW data and the cutoff, of 528 eV, are the defaults of the DFT code."]}, "run_times": {"this_property": ["r²SCAN single point (12 atoms, 256 k-points, spin-polarised): 29 s on 8 vCPUs (Intel Xeon).", "NumPy and SciPy, dipolar sum over the spin density: 5 s on 8 vCPUs (Intel Xeon).", "r²SCAN single point with force-theorem magnetic anisotropy, continued from the converged state (12 atoms, 256 k-points, 2,048-point k-mesh for the non-self-consistent bands, spin-polarised): 5.0 min on 8 vCPUs (Intel Xeon).", "Together these used 45 vCPU-minutes."]}}